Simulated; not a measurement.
{"formula": "Sn", "space_group": "Fd-3m", "property": "the optical frequencies, with the atoms that move in each", "method": {"name": "lattice dynamics at Γ, starting from the crystal as relaxed in vdW-DF2", "program": "VASP 6.6.1", "run_in": "vdW-DF2", "as_run": ["VASP calculated the vibrations at Γ from displacements in vdW-DF2, for the relaxed crystal."], "in_general": "The harmonic frequencies at the zone centre of the primitive cell are calculated in the ground state's own method and magnetic order, for a metal or an insulator. They leave out the longitudinal shift, anharmonicity and the rest of the zone, so they can't show that a crystal is stable. Against 15 or more crystals' measurements, r²SCAN's and HSE06's highest frequency was typically 2 or 3% off, more if soft. Our DFT code gives the force constants, or VASP the forces on displaced atoms, from which our own scripts take them. The scripts impose the crystal's symmetry and the acoustic sum rule, and find the modes."}, "notes": ["VASP calculated the vibrations at Γ from displacements in vdW-DF2, for the relaxed crystal."], "structure": {"origin_choice": 2, "cell": {"a": 6.873}, "sites": [["Sn", "8a", 0.125, 0.125, 0.125]], "relaxed_in": "vdW-DF2", "starting_structure": "a measured one from the Crystallography Open Database"}, "values": {"lowest_optical_vibration_at_Γ_in_cm⁻¹": 153, "highest_vibration_at_Γ_without_the_longitudinal_shift_in_cm⁻¹": 153}, "notes_on_the_results": {"notes": ["Optical vibrations at Γ in cm⁻¹: 153 (×3).", "The root mean square of all the frequencies at Γ, with the three acoustic ones as zero, is 108 cm⁻¹."]}, "run_times": {"this_calculation": ["VASP, vdW-DF2 forces in one displaced cell for Γ phonons (2 atoms, 14×14×14 k-mesh): 1.9 min on 16 vCPUs (Intel Xeon)."]}}